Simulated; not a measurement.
{"material": "amorphous SiO₂/largely crystalline HfO₂ with an oxide layer of 50% Li and 50% P", "family": "dipole layers between amorphous silica and largely crystalline hafnia", "design": {"dopant": "Li", "codopant": "P", "share": 50}, "added_cations_1e14_per_cm2": {"Li": 3.63, "P": 3.63}, "method": "Learned potentials made this structure. NEP89 quenched the two films, and PET-MAD relaxed them, and then, with every mass set to 25 u, melted the middle of the stack at 5000 K, held it at 3200 K for 4.5 ps, cooled it to 1400 K in 9 ps and then to 100 K, and relaxed it. r²SCAN at 500 eV (PAW, Γ point, dipole correction) then relaxed it for up to 12 steps, towards 0.12 eV/Å. Atoms tagged 0 stayed where the potentials put them, and those tagged 2 moved as one body. The undoped stacks' and crystalline oxides' values were calculated beforehand in the DFT code, with the same PAW files. A threshold shift is the vacuum step of a blank, which is the same stack with a layer of HfO₂, less this stack's. In trials with P alone, no chain of bonds joined the silica to the hafnia in 3 of 16 cells. The shift of such a cell is that of two separate faces with the oxide between them, and not of a bonded gate stack.", "check_against_measurements": "This method missed its check: for six elements, differences between mean shifts were 0.32 V off, where 0.25 was allowed and predicting no change gives 0.44. That supports a large change's direction, and not its size. The other quantities are unchecked. No measured shift was compared for Li. No measured shift was compared for P.", "limits": "There is no silicon channel, gate metal or fixed charge, and the layer was put at the interface by hand. The potentials have no explicit long-range electrostatics. PET-MAD's energies favour large dipoles more than r²SCAN's do, so it probably exaggerates differences between layers. The slab's free faces can set its gap. The melt's height is fixed by an assumed volume for each oxide, which the added thickness mostly repeats.", "note": "This is one small glass. Its step scatters from glass to glass by 0.6 to 1.2 V, depending on the layer, so only the mean of many is a prediction. A state's shares are as the DFT code divides it among the atoms, and another division would give other shares.", "zero_of_the_shifts": "The blank only adds HfO₂ to HfO₂, which should shift nothing, yet its vacuum step lies 0.26 ± 0.05 V from that of the stack with no layer, for an unknown cause. So the zero of these shifts is unsure by about that much, and those from the blank were mostly more negative than the measured ones.", "threshold_shift_of_all_cells_V": {"mean": -0.717, "standard_error": 0.1, "cells": 127, "mean_from_the_stack_with_no_layer": -0.445}, "r2SCAN": {"vacuum_step_hafnia_less_silica_eV": -0.506, "slab_gap_eV": 4.427, "highest_filled_state_shares": {"O": 0.95, "Si": 0.0, "Hf": 0.05, "Li": 0.0, "P": 0.0}, "lowest_empty_state_shares": {"O": 0.42, "Si": 0.01, "Hf": 0.57, "Li": 0.0, "P": 0.0}, "threshold_shift_V": -1.112, "largest_force_left_eV_per_angstrom": 1.696, "dopants": {"Li": {"effective_coordination_number": 2.99, "oxygen_bond_angstrom": 1.956, "share_of_its_oxygens_on_Si": 0.23, "share_of_its_oxygens_on_Hf": 0.69}, "P": {"effective_coordination_number": 3.96, "oxygen_bond_angstrom": 1.545, "share_of_its_oxygens_on_Si": 0.56, "share_of_its_oxygens_on_Hf": 0.38}}, "Si_O_Si_bridges": 42, "oxygens_on_one_Si": 13, "O_O_bonds": 0}, "structure_from_the_learned_potentials": {"cell_angstrom": [10.5, 10.5, 29.0], "elements": "O O O O Si O Si O O O O O Si O O Si Si Si O Si Si O O O Si O Si O O Si O O O Si O O O O O Si Si O O Si O O O O O Si Si O O O O O O Si Si O Si O O O Si Si O O Si O O Si O O Hf Hf O O O O O O O O O Hf Hf O Hf O Hf Hf Hf Hf O O Hf O Hf O O O O O O O O Hf Hf O Hf Hf Hf O O O Hf O O O O O O Hf O Hf O O O O O O Hf Hf O O O Hf O O O O Hf Hf Li O P O O O O O P O Li O P Li O O Li P O O", "tags": "10110000110111101011100100001110110111110001000101110100000011100101001011211212112221121211122221221211121222221122222121121111121221211112221211111111111111111111", "positions_angstrom": [[5.579, 7.254, 10.086], [8.443, 6.073, 8.007], [5.133, 3.761, 13.036], [7.191, 8.387, 11.756], [9.724, 2.888, 8.489], [2.887, 0.908, 8.193], [4.263, 3.494, 7.161], [10.034, 6.24, 5.998], [0.649, 8.934, 10.419], [0.773, 10.075, 13.973], [4.219, 4.968, 6.494], [10.167, 6.565, 10.402], [3.169, 1.912, 9.515], [4.56, 4.988, 10.617], [1.297, 7.088, 12.338], [7.697, 0.242, 6.018], [1.309, 0.881, 13.132], [8.454, 5.959, 6.374], [8.125, 0.453, 11.771], [2.91, 7.371, 12.317], [4.875, 5.139, 12.222], [3.634, 6.554, 8.356], [2.22, 6.694, 6.192], [0.277, 0.947, 11.865], [1.938, 1.7, 7.107], [7.77, 4.581, 5.784], [6.352, 8.117, 6.278], [4.83, 7.526, 6.134], [7.825, 5.912, 10.44], [6.885, 9.956, 11.448], [9.342, 2.174, 15.298], [3.028, 2.708, 6.405], [8.895, 8.802, 9.192], [9.109, 5.752, 9.458], [8.655, 2.882, 7.301], [9.293, 2.067, 9.924], [6.227, 6.039, 12.387], [3.697, 6.023, 12.863], [2.081, 2.548, 10.434], [9.32, 1.553, 11.502], [7.491, 9.409, 8.661], [9.236, 10.458, 5.575], [0.541, 7.594, 8.092], [10.151, 8.893, 14.1], [6.641, 9.567, 5.546], [3.904, 3.24, 8.753], [10.012, 4.357, 9.123], [6.615, 10.024, 9.866], [6.643, 8.289, 7.861], [4.196, 6.426, 9.861], [5.842, 3.714, 14.51], [2.845, 7.99, 13.941], [7.672, 0.173, 7.653], [9.708, 8.37, 12.608], [0.144, 10.117, 7.86], [0.609, 8.67, 5.691], [5.844, 3.1, 6.99], [0.024, 8.908, 8.94], [0.727, 7.261, 6.492], [7.322, 1.73, 5.466], [0.158, 7.73, 11.442], [3.97, 0.691, 10.447], [2.965, 7.01, 10.674], [1.306, 0.767, 5.935], [0.179, 10.134, 6.229], [6.762, 6.924, 11.156], [0.671, 2.4, 7.908], [9.778, 4.453, 14.347], [3.73, 6.478, 6.758], [7.495, 7.1, 5.732], [3.607, 8.954, 11.817], [7.357, 3.101, 6.373], [4.84, 0.351, 17.781], [0.159, 0.725, 17.384], [7.426, 7.166, 23.106], [0.833, 3.713, 19.364], [9.268, 7.686, 17.533], [8.574, 1.916, 23.533], [2.168, 5.103, 18.963], [8.9, 3.667, 21.721], [7.498, 8.558, 19.653], [2.558, 0.994, 16.259], [3.324, 5.412, 23.531], [0.926, 3.663, 21.528], [0.887, 8.915, 23.486], [0.918, 0.243, 19.362], [8.98, 1.934, 17.892], [8.575, 8.914, 23.534], [6.19, 3.825, 19.372], [6.174, 3.668, 21.521], [3.928, 8.928, 17.612], [4.09, 2.046, 16.958], [3.449, 5.271, 17.539], [7.426, 3.666, 23.107], [3.33, 8.92, 23.53], [6.133, 8.917, 23.475], [4.766, 8.918, 22.0], [1.282, 2.164, 14.062], [10.017, 8.916, 22.011], [3.329, 1.916, 23.53], [2.575, 3.572, 16.552], [3.645, 3.666, 21.713], [10.116, 5.438, 19.908], [4.635, 7.44, 15.844], [7.158, 7.148, 15.72], [3.65, 7.167, 21.721], [1.915, 2.019, 19.289], [4.765, 1.918, 22.0], [7.429, 0.165, 23.107], [0.885, 1.918, 23.488], [10.017, 1.917, 22.013], [2.179, 3.665, 23.11], [6.266, 10.408, 19.293], [10.226, 8.962, 19.908], [8.898, 7.169, 21.715], [6.129, 5.417, 23.478], [2.179, 7.166, 23.111], [6.176, 7.165, 21.519], [0.928, 7.169, 21.527], [10.468, 3.384, 17.526], [3.649, 0.169, 21.714], [4.948, 5.414, 19.951], [4.869, 9.005, 19.862], [2.184, 0.166, 23.112], [0.518, 7.671, 14.887], [5.902, 7.151, 19.315], [7.531, 3.202, 18.081], [9.816, 1.897, 19.751], [5.697, 1.869, 19.825], [0.881, 5.42, 23.479], [5.598, 5.235, 15.092], [8.571, 5.419, 23.53], [4.763, 5.416, 22.002], [9.064, 7.21, 19.444], [6.133, 1.919, 23.474], [7.474, 5.883, 19.379], [2.326, 9.683, 18.58], [1.067, 2.292, 16.075], [8.922, 9.275, 15.043], [8.902, 0.166, 21.721], [0.928, 0.165, 21.531], [6.177, 0.165, 21.521], [7.951, 8.833, 16.772], [10.013, 5.419, 22.006], [1.438, 10.068, 16.739], [6.057, 8.637, 17.661], [3.96, 10.432, 11.791], [7.832, 0.191, 17.844], [5.483, 10.489, 12.23], [7.441, 3.492, 14.347], [2.938, 0.64, 12.719], [2.392, 8.649, 16.228], [8.973, 3.212, 14.208], [5.692, 5.877, 17.424], [0.171, 5.714, 15.298], [4.584, 3.642, 18.096], [2.092, 7.573, 15.199], [2.312, 6.903, 19.962], [5.223, 2.568, 15.42], [9.063, 2.685, 12.697], [1.372, 4.164, 10.283], [5.814, 6.507, 16.005], [3.7, 7.153, 18.446], [2.204, 6.171, 15.799]]}, "structure_after_r2SCAN": {"cell_angstrom": [10.5, 10.5, 29.0], "elements": "O O O O Si O Si O O O O O Si O O Si Si Si O Si Si O O O Si O Si O O Si O O O Si O O O O O Si Si O O Si O O O O O Si Si O O O O O O Si Si O Si O O O Si Si O O Si O O Si O O Hf Hf O O O O O O O O O Hf Hf O Hf O Hf Hf Hf Hf O O Hf O Hf O O O O O O O O Hf Hf O Hf Hf Hf O O O Hf O O O O O O Hf O Hf O O O O O O Hf Hf O O O Hf O O O O Hf Hf Li O P O O O O O P O Li O P Li O O Li P O O", "tags": "10110000110111101011100100001110110111110001000101110100000011100101001011211212112221121211122221221211121222221122222121121111121221211112221211111111111111111111", "positions_angstrom": [[5.568, 7.238, 10.082], [8.443, 6.073, 8.007], [5.028, 3.754, 13.017], [7.229, 8.36, 11.728], [9.724, 2.888, 8.489], [2.887, 0.908, 8.193], [4.263, 3.494, 7.161], [10.034, 6.24, 5.998], [0.742, 8.928, 10.364], [0.845, 10.401, 13.905], [4.219, 4.968, 6.494], [10.114, 6.623, 10.391], [3.225, 1.891, 9.509], [4.512, 4.98, 10.619], [1.272, 7.062, 12.305], [7.697, 0.242, 6.018], [1.414, 1.069, 12.844], [8.454, 5.959, 6.374], [8.15, 0.472, 11.754], [2.893, 7.386, 12.243], [4.838, 5.138, 12.229], [3.634, 6.554, 8.356], [2.22, 6.694, 6.192], [0.309, 0.886, 11.652], [1.938, 1.7, 7.107], [7.77, 4.581, 5.784], [6.352, 8.117, 6.278], [4.83, 7.526, 6.134], [7.803, 5.871, 10.423], [6.933, 9.939, 11.447], [9.553, 2.363, 15.0], [3.028, 2.708, 6.405], [8.899, 8.821, 9.204], [9.106, 5.736, 9.461], [8.655, 2.882, 7.301], [9.241, 2.011, 9.821], [6.193, 6.028, 12.362], [3.661, 6.046, 12.84], [2.185, 2.467, 10.525], [9.35, 1.53, 11.382], [7.491, 9.409, 8.661], [9.236, 10.458, 5.575], [0.541, 7.594, 8.092], [10.177, 9.229, 13.925], [6.641, 9.567, 5.546], [3.904, 3.24, 8.753], [10.012, 4.357, 9.123], [6.63, 10.015, 9.872], [6.643, 8.289, 7.861], [4.186, 6.416, 9.854], [5.906, 3.479, 14.393], [2.843, 8.162, 13.764], [7.672, 0.173, 7.653], [9.779, 8.601, 12.476], [0.144, 10.117, 7.86], [0.609, 8.67, 5.691], [5.844, 3.1, 6.99], [0.024, 8.908, 8.94], [0.727, 7.261, 6.492], [7.322, 1.73, 5.466], [0.179, 7.772, 11.4], [4.114, 0.701, 10.361], [2.923, 6.978, 10.632], [1.306, 0.767, 5.935], [0.179, 10.134, 6.229], [6.761, 6.899, 11.143], [0.671, 2.4, 7.908], [9.193, 4.742, 14.093], [3.73, 6.478, 6.758], [7.495, 7.1, 5.732], [3.664, 8.95, 11.632], [7.357, 3.101, 6.373], [4.996, 0.612, 17.414], [0.358, 0.897, 16.94], [7.697, 7.516, 22.566], [1.124, 4.033, 18.822], [9.33, 7.562, 16.918], [8.845, 2.266, 22.993], [2.393, 5.471, 18.442], [9.171, 4.017, 21.18], [7.786, 8.764, 18.706], [2.712, 1.318, 15.884], [3.595, 5.762, 22.991], [1.198, 4.013, 20.988], [1.158, 9.265, 22.946], [1.03, 0.456, 18.843], [9.243, 2.199, 17.308], [8.846, 9.264, 22.994], [6.454, 4.286, 18.835], [6.446, 4.018, 20.981], [4.024, 9.306, 17.307], [3.978, 2.331, 17.147], [3.677, 5.634, 16.97], [7.698, 4.016, 22.567], [3.601, 9.269, 22.99], [6.405, 9.267, 22.935], [5.037, 9.268, 21.46], [1.432, 2.499, 13.546], [10.289, 9.266, 21.471], [3.6, 2.266, 22.99], [2.798, 3.938, 16.082], [3.917, 4.016, 21.173], [10.408, 5.707, 19.362], [4.746, 6.817, 15.382], [7.319, 7.338, 15.155], [3.921, 7.517, 21.18], [2.403, 2.405, 18.489], [5.036, 2.268, 21.46], [7.7, 0.515, 22.567], [1.156, 2.268, 22.948], [10.288, 2.267, 21.472], [2.45, 4.015, 22.57], [6.429, 10.912, 18.789], [10.42, 9.271, 19.315], [9.17, 7.519, 21.175], [6.4, 5.767, 22.938], [2.45, 7.516, 22.571], [6.447, 7.515, 20.979], [1.199, 7.519, 20.987], [10.703, 3.685, 17.024], [3.92, 0.519, 21.174], [5.164, 5.782, 19.466], [5.226, 9.332, 19.345], [2.455, 0.516, 22.572], [0.505, 8.015, 14.72], [6.108, 7.465, 18.788], [7.846, 3.465, 17.711], [10.245, 2.221, 19.243], [5.697, 2.27, 19.276], [1.153, 5.77, 22.939], [6.387, 4.99, 14.93], [8.843, 5.769, 22.99], [5.034, 5.766, 21.462], [9.313, 7.348, 18.879], [6.404, 2.269, 22.934], [7.728, 6.105, 19.111], [2.654, 9.987, 18.514], [1.369, 2.701, 15.587], [8.945, 9.641, 14.816], [9.173, 0.516, 21.181], [1.199, 0.515, 20.991], [6.448, 0.515, 20.981], [7.987, 9.019, 16.513], [10.284, 5.769, 21.466], [1.462, 10.45, 15.751], [6.048, 8.836, 16.933], [4.044, 10.413, 11.687], [7.974, 0.53, 17.427], [5.529, 10.462, 12.217], [7.362, 2.828, 13.902], [3.017, 0.626, 12.594], [2.474, 8.885, 16.009], [8.883, 3.269, 13.919], [6.304, 6.097, 17.121], [-1.028, 6.38, 15.352], [4.832, 4.096, 17.592], [2.038, 7.796, 15.023], [2.618, 7.173, 19.447], [5.216, 2.537, 15.424], [9.289, 2.792, 12.438], [1.642, 4.13, 10.819], [6.203, 6.394, 15.601], [4.016, 7.454, 17.99], [2.12, 6.425, 15.609]]}, "run_times": ["melt and quench of 2 cells with the learned potential PET-MAD, 64 runs (164 atoms): 2,331 to 5,961 s each on 4 vCPUs (AMD EPYC, Intel Xeon).", "r²SCAN relaxation, 128 runs (164 atoms): 110 to 1,378 s each on 16 vCPUs (AMD EPYC, Intel Xeon).", "HSE06 single point, 4 runs (164 atoms): 411 to 694 s each on 16 vCPUs (AMD EPYC, Intel Xeon)."]}